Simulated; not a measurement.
{"formula": "Tl2H2Te", "space_group": "R-3m", "property": "electric field gradients and quadrupole couplings", "method": {"name": "r²SCAN+rVV10", "program": "dft", "known_error": "In our tests on 74 crystals, 83 quadrupole couplings of various elements lay typically 10% from the measured ones, and within 25% four times in five, though small ones can be far off."}, "notes": ["The gradients are for atoms at rest. Vzz is the tensor's principal value of largest size. A coupling is the size of eQVzz/h, for the isotope's tabulated quadrupole moment Q (Stone, IAEA, INDC(NDS)-0833, 2021).", "Spin–orbit coupling is left out, which can move the gradients at and beside Tl and Te. In our tests it moved some heavy elements' by next to nothing, and Bi's in Bi₂Se₃ by over half.", "We haven't compared a gradient at Tl with measurement, so the known error doesn't cover it.", "Our tests had no ²H.", "The remaining notes are on the crystal's structure and ground state.", "With spin–orbit coupling a gap in r²SCAN+rVV10 is usually too narrow, so it needn't be nearer the real one than the gap without."], "caution": "The crystal's structure or ground state is in some doubt; see the notes after the results.", "structure": {"cell": {"a": 4.964, "c": 16.923}, "sites": [["Tl", "6c", 0, 0, 0.2384], ["H", "6c", 0, 0, 0.4778], ["Te", "3a", 0, 0, 0]], "relaxed_in": "r²SCAN+rVV10", "starting_structure": "a calculated one from the Alexandria database"}, "values": {"sites": {"Tl": {"Vzz_1e21_V_per_m2": 2.09, "asymmetry": 0.0}, "H": {"Vzz_1e21_V_per_m2": 3.08, "asymmetry": 0.0, "Vzz_axis": "along c (towards a neighbouring H)", "isotope": "2H", "quadrupole_coupling_size_MHz": 0.213, "highest_NQR_line_MHz": 0.159}, "Te": {"Vzz_1e21_V_per_m2": -10.9, "asymmetry": 0.0}}}, "ground_state": {"method": "r²SCAN+rVV10", "program": "dft", "energy_above_hull_meV_per_atom": 50, "magnetic_order": "none"}, "notes_on_the_results": {"notes": ["The remaining notes are on the crystal's structure and ground state.", "The crystal's relaxation began in space group C2/m with 5 atoms in the primitive cell, and ended within 0.03 Å of the higher symmetry of space group R-3m.", "In r²SCAN+rVV10, a gap as narrow as this crystal's is often half the real one, or less."]}, "run_times": {"this_property": ["r²SCAN+rVV10 single point with electric field gradients (5 atoms, 320 k-points): 15 s on 4 vCPUs (AMD EPYC)."]}}